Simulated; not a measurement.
{"formula": "V2Pd6Au", "space_group": "C2/m", "property": "plasma frequency and Fermi velocity", "method": {"name": "r²SCAN", "program": "The DFT code and BoltzTraP2 26.3.1", "known_error": "In our tests on 28 metals, its plasma frequencies missed the measured ones by 13% in the median and were mostly too high, most of all in the magnets Fe and FeSn, at 1.7 and 2.6 times the measured."}, "notes": ["BoltzTraP2 interpolated the bands from 9634 irreducible k-points. The sums over the Fermi surface are at 300 K, without spin–orbit coupling, averaged over magnetic domains. The plasma frequency is Drude's, unscreened. All electrons are taken to have one mean free path λ, which isn't calculated. Correlations that make electrons heavier are left out.", "These are the figures of the magnetic order that is given, and can change much with that order.", "The remaining notes are on the crystal's structure and ground state.", "r²SCAN can give a metal moments that are too large, or that the real one lacks, and can choose the wrong order."], "structure": {"cell": {"a": 8.778, "b": 3.893, "c": 8.287, "beta": 108.51}, "sites": [["V", "4i", 0.3254, 0, 0.7658], ["Pd", "4i", 0.0015, 0, 0.3316], ["Pd", "4i", 0.3312, 0, 0.4431], ["Pd", "4i", 0.3328, 0, 0.1114], ["Au", "2a", 0, 0, 0]], "relaxed_in": "r²SCAN", "starting_structure": "a calculated one from the Alexandria database"}, "values": {"plasma_frequency_eV": 2.17, "rms_fermi_velocity_1e5_m_per_s": 2.01, "resistivity_times_mean_free_path_1e-16_ohm_m2": 24.0, "lowest_plasma_frequency_eV": 1.73, "highest_plasma_frequency_eV": 2.67, "resistivity_times_mean_free_path_along_best_axis_1e-16_ohm_m2": 16.5, "resistivity_times_mean_free_path_along_worst_axis_1e-16_ohm_m2": 34.2}, "ground_state": {"method": "r²SCAN", "program": "dft", "energy_above_hull_meV_per_atom": 10, "magnetic_order": "antiferromagnetic"}, "notes_on_the_results": {"notes": ["The plasma frequency is 2.67 eV at 4° from the normal to the ab plane, 2.01 at 4° from a and 1.73 along b, with a root mean square of 2.17. On their own k-mesh, these sums have 0.67 states per eV and atom at the Fermi level.", "The resistivity times λ is 16.5 × 10⁻¹⁶ Ω m² at 6° from the normal to the ab plane, 28.5 at 6° from a and 34.2 along b, with a harmonic mean of 24.0."]}, "run_times": {"this_property": ["r²SCAN single point with band energies, 57 runs (18 atoms, 360 k-points, spin-polarised): from 80 s to 3.5 min (both of those: bands at 311 k-points) on 16 vCPUs, summing to 1.9 h.", "BoltzTraP2, band interpolation and Boltzmann transport, 3 runs (18 atoms, 22 bands): from 5 s (152 irreducible k-points) to 7 s (1,142 irreducible k-points) on 4 vCPUs (AMD EPYC), summing to 19 s.", "BoltzTraP2, band interpolation and Boltzmann transport, 2 runs (18 atoms, 22 bands): 47 s (3,362 irreducible k-points) and 5.7 min (9,634 irreducible k-points) on 32 vCPUs (AMD EPYC).", "Together these used 33 vCPU-hours."]}}